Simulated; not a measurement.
{"conductor": "RuAl (CsCl type)", "boundary": "Σ3 (112)[1-10] symmetric tilt boundary", "disorientation_deg": 60.0, "guest": "H as an interstitial", "series": ["The resistance that guests add to the Σ3 (112)[1-10] symmetric tilt boundary of RuAl (CsCl type)", "The resistance that H adds to conductors' grain boundaries"], "method": "Landauer transmission at zero bias between two semi-infinite perfect crystals, from plane-wave PAW DFT in our DFT code, in r²SCAN, PBEsol and LAK (the meta-GGA of Lebeda, Aschebrock and Kümmel), all on one structure. The junction's potential comes from a slab of 79 atoms, with about 15 Å or more of each crystal, k-points that span 38 Å or more, a Gaussian smearing of 0.1 eV and no search for lower electronic states. The program then solved that slab again with Fermi–Dirac occupations at 300 K, on k-points that it chose for an error of 1% in the resistance (544 inequivalent ones in r²SCAN, where the table of runs counts the first run's). Each crystal's potential comes from a bulk run of its own. The plane waves fade out smoothly around 510 eV in r²SCAN, 480 eV in PBEsol and 570 eV in LAK. The conductance per area, G, is averaged over the electrons' energies at 300 K, with the atoms at rest, and is summed over 931 inequivalent k-points in r²SCAN, which the program refined. With G₁ and G₂ the perfect crystals' ballistic conductances, the specific resistance is 1/G − (1/G₁ + 1/G₂)/2, a formula that takes the arriving electrons' directions to be randomised. 1 fΩ m² is 10⁻¹⁵ Ω m². Those sizes and methods are of the cell with 4.59 guests per nm². The clean boundary has the same cutoffs, in its own repeat.", "structure_found_by": "The clean boundary is flat, ordered and at 0 K. 1,492 trials on interatomic potentials, ranked by the learned potential PET-MAD, proposed its forms, at the crystal's own composition. r²SCAN relaxed the best in a periodic bicrystal, whose boundaries are about 14 Å apart, and this is the lowest that ended soundly, or the simplest that ties with it. It was then set between two perfect crystals at r²SCAN's lattice, which were held at the offset of that bicrystal's grains, and r²SCAN relaxed the 18 Å between them again, in a slab with about 7 Å or more of each. At 1.15 guests per nm², a learned potential proposed the guest's sites, r²SCAN relaxed 8 of them, and the lowest sound one was taken. Each denser cell starts from that site in a smaller repeat, with no new search, so it needn't be the lowest form at its coverage, and whether it would form wasn't calculated. Every cell was relaxed as a bicrystal with guests at one of its two boundaries, whose grains could part and slide, and then between perfect crystals as the clean one was. The guests are an ordered array, and not a random one. The dilute guest had no moment over 0.1 μB, so no cell has spin.", "tests": "On 15 ordered grain boundaries in 11 conductors, 25 Å of each crystal in the slab changed the resistance by at most 0.5%. Relaxing a region about 10 Å thicker around each of those boundaries changed its resistance by at most 2%. As a second code, SIESTA with TBtrans repeated 200 of our smaller ordered boundaries in PBEsol, on the same structures and by the same formula. Of those, 95 had a guest, and 183 were drawn at random. It gave no result on 2 more. Our DFT code's whole resistance differed from SIESTA's by a median 1.3%, and by at most 20%. In seven null tests, in which the guest was the host's own atom in a shaken supercell, the resistance came within 1.5% of the clean boundary's, and our margin for a real change is twice that. Without the refined run, what the guests add in the main method moved by a median 0.2% of the clean boundary's resistance, and by at most 3%, in 51 cells of 19 cases. A null test at copper's coherent twin was then 3.6% off, so without that run the margin is 7% at a boundary that reflects under a tenth.", "lab_check": "We found no usable measurement of what a known amount of an impurity adds to a boundary's resistance. On elemental metals' clean boundaries this method missed its lab check, as in earlier studies, since real polycrystals resisted up to several times as much.", "the_dilute_site": {"about": "In r²SCAN, PBEsol and RPBE, on r²SCAN's structures, scaled to each method's lattice, at a fixed length and at 0 K. A negative energy favours the boundary over the guest's lowest such site in the bulk. In 20 tests, twice the area moved such an energy by about 0.04 eV on average (3 to 6% of the mean size), and by 0.2 eV at most. The lab check above isn't of these energies.", "sort": "an added atom", "distance_from_the_boundary's_plane_A": 0.0, "segregation_energy_eV": {"r²SCAN": -0.28, "PBEsol": -0.35, "RPBE": -0.29}}, "by_coverage": [{"guests_per_nm2": 1.15, "guests'_spacing_along_their_rows_and_between_those_A": [9.9, 8.8], "results": {"r²SCAN": {"specific_resistance_fOhm_m2": 0.636, "conductance_per_fOhm_m2": 0.7297, "perfect_crystal's_ballistic_conductance_per_fOhm_m2": 1.36, "percent_of_channels_reflected": 46.4, "program's_estimate_of_the_k_sum's_error_in_the_conductance_percent": 0.7}, "PBEsol": {"specific_resistance_fOhm_m2": 0.604, "conductance_per_fOhm_m2": 0.7479, "perfect_crystal's_ballistic_conductance_per_fOhm_m2": 1.36, "percent_of_channels_reflected": 45.2, "program's_estimate_of_the_k_sum's_error_in_the_conductance_percent": 0.8}, "LAK": {"specific_resistance_fOhm_m2": 0.673, "conductance_per_fOhm_m2": 0.7109, "perfect_crystal's_ballistic_conductance_per_fOhm_m2": 1.36, "percent_of_channels_reflected": 47.8, "program's_estimate_of_the_k_sum's_error_in_the_conductance_percent": 0.7}}, "clean_boundary's_specific_resistance_fOhm_m2": {"r²SCAN": 0.655, "PBEsol": 0.622, "LAK": 0.698}, "added_resistance_fOhm_m2": {"r²SCAN": -0.019, "PBEsol": -0.017, "LAK": -0.025}, "added_as_percent_of_the_clean": {"r²SCAN": -3, "PBEsol": -3, "LAK": -4}, "agreement": "The change is within our margin of 3% in some of the methods.", "in_r²SCAN": {"guest's_neighbours_within_1.25_times_its_shortest_bonds_A": {"Ru": [1.8, 1.83, 1.83], "Al": [2.03, 2.03]}, "widening_over_the_clean_boundary_A": 0.02, "grains'_slide_from_the_start_A": 0.0, "largest_change_in_a_distance_under_3.5_A_from_the_start_A": 0.01, "guest's_Bader_charge_e": -0.45}}, {"guests_per_nm2": 2.29, "guests'_spacing_along_their_rows_and_between_those_A": [6.7, 6.5], "results": {"r²SCAN": {"specific_resistance_fOhm_m2": 0.627, "conductance_per_fOhm_m2": 0.7361, "perfect_crystal's_ballistic_conductance_per_fOhm_m2": 1.37, "percent_of_channels_reflected": 46.2, "program's_estimate_of_the_k_sum's_error_in_the_conductance_percent": 0.7}, "PBEsol": {"specific_resistance_fOhm_m2": 0.602, "conductance_per_fOhm_m2": 0.7501, "perfect_crystal's_ballistic_conductance_per_fOhm_m2": 1.37, "percent_of_channels_reflected": 45.1, "program's_estimate_of_the_k_sum's_error_in_the_conductance_percent": 0.7}, "LAK": {"specific_resistance_fOhm_m2": 0.658, "conductance_per_fOhm_m2": 0.7186, "perfect_crystal's_ballistic_conductance_per_fOhm_m2": 1.36, "percent_of_channels_reflected": 47.3, "program's_estimate_of_the_k_sum's_error_in_the_conductance_percent": 0.7}}, "clean_boundary's_specific_resistance_fOhm_m2": {"r²SCAN": 0.655, "PBEsol": 0.622, "LAK": 0.698}, "added_resistance_fOhm_m2": {"r²SCAN": -0.027, "PBEsol": -0.02, "LAK": -0.039}, "added_as_percent_of_the_clean": {"r²SCAN": -4, "PBEsol": -3, "LAK": -6}, "agreement": "All 3 methods with a value have it lower the resistance, by 3% to 6%.", "in_r²SCAN": {"guest's_neighbours_within_1.25_times_its_shortest_bonds_A": {"Ru": [1.8, 1.83, 1.83], "Al": [2.03, 2.03]}, "widening_over_the_clean_boundary_A": 0.04, "grains'_slide_from_the_start_A": 0.0, "largest_change_in_a_distance_under_3.5_A_from_the_start_A": 0.05, "guest's_Bader_charge_e": -0.45}}, {"guests_per_nm2": 4.59, "guests'_spacing_along_their_rows_and_between_those_A": [4.2, 5.2], "results": {"r²SCAN": {"specific_resistance_fOhm_m2": 0.624, "conductance_per_fOhm_m2": 0.7379, "perfect_crystal's_ballistic_conductance_per_fOhm_m2": 1.37, "percent_of_channels_reflected": 46.0, "program's_estimate_of_the_k_sum's_error_in_the_conductance_percent": 0.7}, "PBEsol": {"specific_resistance_fOhm_m2": 0.608, "conductance_per_fOhm_m2": 0.7466, "perfect_crystal's_ballistic_conductance_per_fOhm_m2": 1.37, "percent_of_channels_reflected": 45.4, "program's_estimate_of_the_k_sum's_error_in_the_conductance_percent": 0.6}, "LAK": {"specific_resistance_fOhm_m2": 0.641, "conductance_per_fOhm_m2": 0.7277, "perfect_crystal's_ballistic_conductance_per_fOhm_m2": 1.36, "percent_of_channels_reflected": 46.6, "program's_estimate_of_the_k_sum's_error_in_the_conductance_percent": 0.7}}, "clean_boundary's_specific_resistance_fOhm_m2": {"r²SCAN": 0.655, "PBEsol": 0.622, "LAK": 0.698}, "added_resistance_fOhm_m2": {"r²SCAN": -0.031, "PBEsol": -0.014, "LAK": -0.057}, "added_as_percent_of_the_clean": {"r²SCAN": -5, "PBEsol": -2, "LAK": -8}, "agreement": "The change is within our margin of 3% in some of the methods.", "in_r²SCAN": {"guest's_neighbours_within_1.25_times_its_shortest_bonds_A": {"Ru": [1.8, 1.83, 1.83], "Al": [2.04, 2.04]}, "widening_over_the_clean_boundary_A": 0.09, "grains'_slide_from_the_start_A": 0.01, "largest_change_in_a_distance_under_3.5_A_from_the_start_A": 0.06, "guest's_Bader_charge_e": -0.43}}], "the_boundary": {"about": "In r²SCAN, for the clean boundary in the periodic bicrystal. A bond joins unlike atoms within 3.23 Å. An atom is disturbed if its neighbours lie, as a root mean square, over a tenth of the shortest bond from their places in either grain.", "lattice_constants_A": [2.983, 2.983, 2.983], "energy_J_m2": 0.633, "excess_volume_A3_per_A2": 0.14, "repeat's_area_A2": 21.8, "the_boundary's_plane_is": "a mirror", "disturbed_atoms_per_nm2": 27.5, "net_bonds_missing_per_nm2": 9.2, "shortest_distances_A": {"bicrystal": {"Al–Al": 2.72, "Al–Ru": 2.53, "Ru–Ru": 2.51}, "bulk": {"Al–Al": 2.98, "Al–Ru": 2.58, "Ru–Ru": 2.98}}}, "structure_at_4.59_guests_per_nm2": {"guest's_place_among_the_atoms_between_counted_from_0": 16, "repeat_in_the_plane_A": [[4.2186, 0.0, 0.0], [0.0, 5.1668, 0.0]], "lower_crystal": {"fills_the_heights_below_A": 4.33, "vectors_A": [[4.2186, 0.0, 0.0], [0.0, 5.1668, 0.0], [-2.1093, 1.7223, 1.2178]], "atoms_A": [["Ru", 3.162, 1.727, 6.157], ["Al", 3.162, 2.588, 8.593]]}, "atoms_between_A": [["Al", 1.053, 2.58, 4.934], ["Ru", 1.053, -0.001, 4.937], ["Al", 3.162, 4.312, 6.162], ["Ru", 3.163, 1.727, 6.161], ["Al", 1.053, 0.85, 7.369], ["Ru", 1.053, 3.431, 7.368], ["Ru", 3.162, 0.004, 8.598], ["Al", 3.163, 2.594, 8.614], ["Al", 1.052, 4.293, 9.78], ["Ru", 1.054, 1.712, 9.794], ["Al", 3.166, 0.909, 11.03], ["Ru", 3.161, 3.497, 11.077], ["Al", 1.048, 2.628, 12.151], ["Ru", 1.052, 0.022, 12.24], ["Al", 3.18, 4.237, 13.574], ["Ru", 3.169, 1.672, 13.574], ["H", 1.425, 1.216, 13.574], ["Ru", 1.052, 0.022, 14.907], ["Al", 1.048, 2.628, 14.997], ["Ru", 3.161, 3.496, 16.07], ["Al", 3.166, 0.909, 16.118], ["Ru", 1.054, 1.711, 17.354], ["Al", 1.052, 4.292, 17.367], ["Al", 3.163, 2.593, 18.533], ["Ru", 3.162, 0.003, 18.549], ["Ru", 1.053, 3.43, 19.779], ["Al", 1.053, 0.849, 19.779], ["Al", 3.162, 4.311, 20.985], ["Ru", 3.163, 1.726, 20.987], ["Al", 1.053, 2.579, 22.213], ["Ru", 1.053, -0.002, 22.21]], "upper_crystal": {"fills_the_heights_above_A": 22.817, "vectors_A": [[-4.2186, 0.0, 0.0], [0.0, -5.1668, 0.0], [2.1093, -1.7223, 1.2178]], "atoms_A": [["Ru", 3.162, 1.726, 20.991], ["Al", 3.162, 0.865, 23.426]]}}, "run_times": ["r²SCAN relaxation between two leads, in our DFT code, 4 runs (54 to 217 atoms): 9 to 16 s each on one H200.", "r²SCAN relaxation of a bicrystal and its third vector, in our DFT code, 4 runs (88 to 177 atoms): 10 to 14 s each on one H200.", "r²SCAN transmission in our DFT code, 4 runs (78 to 313 atoms): 108 to 3,250 s each on one H200.", "PBEsol transmission in our DFT code, 4 runs (78 to 313 atoms): 90 to 2,764 s each on one H200.", "LAK transmission in our DFT code, 4 runs (78 to 313 atoms): 96 to 4,715 s each on one H200.", "r²SCAN relaxation of a bicrystal and its third vector, in our DFT code, 2 runs (44 to 45 atoms): 27 to 58 s each on 16 vCPUs (AMD EPYC)."]}